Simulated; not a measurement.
{"material": "amorphous Si₀.₇Mg₀.₃O₁.₀₃N₀.₄₄ on monolayer MoS₂", "family": "amorphous insulators on monolayer channels", "design": {"channel": "MoS2", "host": "Si", "guest": "Mg", "share": 0.3, "nitrogen": 0.3}, "what": "one cell of amorphous Si₀.₇Mg₀.₃O₁.₀₃N₀.₄₄", "formula": "Mg15N22O52Si35", "method": "Quenched from the melt with the learned potential PET-MAD, which also gave the vibrations, and relaxed with its cell in r²SCAN (our DFT code). The gap with vibrations is from one snapshot, so its difference from the gap at rest is noisy. A gap is at Γ. It passes over one filled level for every 20 anions, and up to as many empty ones that are spread over fewer than ten atoms. The optical permittivity is from r²SCAN in VASP.", "check_against_measurements": {"summary": "This method failed its check, against 20 barriers for holes by photoemission on MoS₂ and WS₂ of one or more layers. A change of insulator was 1.31 eV off (root mean square), where 0.5 was allowed and predicting no change gives 1.28. The values were 1.0 eV off, and the worst, one each of TiO₂ and ZnO, 2.5 eV. Three changes of channel on silica were 0.95 eV off, against 0.57. Six conduction edges by internal photoemission were from 0.4 eV too low to 1.4 eV too high. These figures are from before hydrogen was tethered to the anions in the melt. The channel's gap, which the barrier for electrons subtracts, is unchecked, as are the density, the permittivity and the bonds.", "properties": {}}, "caveats": ["By our own rule, a cell is partly crystallised if its cations' strongest Bragg peak is over half a perfect crystal's. Glassy ones have 0.15 to 0.4 of it, and some lie between.", "The hybrid's gaps of these glasses can miss those of real films by about 2 eV either way. Silica's is 9.9 eV against a measured 8.9 (Afanas'ev and Stesmans, 2000)."], "quench_ps": 13.8, "partly_crystallised": false, "density_g_cm3": 2.661, "optical_permittivity_zz": 2.779, "gap_ev": {"r2scan": 3.78, "hse06": 4.731, "dielectric_dependent_pbe0": 6.46, "dielectric_dependent_pbe0_with_vibrations": 6.346}, "cations": {"Mg": {"anions_around": 4.333, "median_bond_angstrom": 2.101}, "Si": {"anions_around": 4.029, "median_bond_angstrom": 1.665}}, "largest_force_left_ev_angstrom": 0.051, "structure_from_learned_potential": {"lattice_angstrom": [[11.608, 0.0, 0.0], [0.0, 11.608, 0.0], [0.0, 0.0, 11.608]], "sites_fractional": [["Mg", 0.0322, 0.4947, 0.3339], ["Si", 0.68, 0.7649, 0.506], ["O", 0.2772, 0.5475, 0.8719], ["Mg", 0.0568, 0.3503, 0.0905], ["N", 0.8328, 0.3136, 0.376], ["N", 0.4585, 0.0905, 0.1147], ["N", 0.9591, 0.495, 0.5165], ["Si", 0.0125, 0.0952, 0.7898], ["Si", 0.3926, 0.215, 0.8044], ["N", 0.518, 0.2932, 0.8107], ["Si", 0.4316, 0.402, 0.3578], ["N", 0.7367, 0.3393, 0.8969], ["Mg", 0.3365, 0.884, 0.9989], ["N", 0.0747, 0.5408, 0.7401], ["N", 0.6059, 0.0862, 0.5841], ["N", 0.3164, 0.3099, 0.3639], ["Si", 0.8945, 0.6325, 0.5165], ["Si", 0.95, 0.6283, 0.7673], ["N", 0.3134, 0.2126, 0.9343], ["Si", 0.5052, 0.0118, 0.6554], ["O", 0.1343, 0.3642, 0.5942], ["O", 0.9059, 0.6777, 0.6471], ["O", 0.8983, 0.1391, 0.2715], ["O", 0.7736, 0.9108, 0.8185], ["Si", 0.2922, 0.0297, 0.644], ["Si", 0.6714, 0.8352, 0.7624], ["O", 0.9942, 0.772, 0.0789], ["O", 0.4002, 0.867, 0.1536], ["Mg", 0.8207, 0.7117, 0.2772], ["O", 0.694, 0.8957, 0.4494], ["O", 0.031, 0.954, 0.4625], ["Mg", 0.6302, 0.6032, 0.0615], ["Si", 0.6163, 0.343, 0.1749], ["O", 0.8299, 0.0536, 0.5274], ["O", 0.6859, 0.1137, 0.3712], ["Si", 0.7703, 0.1973, 0.3009], ["O", 0.4007, 0.5105, 0.2669], ["N", 0.0465, 0.9992, 0.8909], ["Si", 0.0616, 0.7179, 0.9711], ["Si", 0.1396, 0.5074, 0.8676], ["O", 0.998, 0.1876, 0.4769], ["O", 0.0339, 0.9959, 0.1281], ["O", 0.4136, 0.0018, 0.3414], ["Si", 0.2985, 0.6637, 0.9565], ["O", 0.9364, 0.364, 0.8447], ["Mg", 0.8152, 0.7782, 0.9297], ["O", 0.3436, 0.6973, 0.4517], ["Si", 0.1969, 0.2506, 0.6512], ["O", 0.5461, 0.7399, 0.4885], ["O", 0.7061, 0.2341, 0.1831], ["N", 0.9297, 0.8489, 0.2812], ["N", 0.764, 0.6523, 0.4489], ["Si", 0.8412, 0.4511, 0.9227], ["Si", 0.9654, 0.2404, 0.3448], ["O", 0.3987, 0.9586, 0.5688], ["Mg", 0.4226, 0.848, 0.4367], ["O", 0.2158, 0.9354, 0.7025], ["O", 0.5292, 0.5433, 0.9346], ["O", 0.1695, 0.5851, 0.5225], ["Mg", 0.4608, 0.6074, 0.5475], ["Mg", 0.342, 0.1403, 0.4183], ["Si", 0.6992, 0.0319, 0.4847], ["O", 0.1463, 0.3806, 0.9267], ["Si", 0.1726, 0.2456, 0.9005], ["N", 0.1978, 0.7683, 0.9456], ["Si", 0.6828, 0.8807, 0.1258], ["Mg", 0.433, 0.4571, 0.8155], ["O", 0.9009, 0.4018, 0.0563], ["O", 0.605, 0.9423, 0.2261], ["O", 0.1612, 0.7966, 0.3799], ["O", 0.6899, 0.7418, 0.1501], ["N", 0.6488, 0.7293, 0.86], ["O", 0.425, 0.9986, 0.9152], ["O", 0.7119, 0.7824, 0.6396], ["N", 0.897, 0.5533, 0.2476], ["O", 0.4149, 0.7279, 0.9129], ["N", 0.9795, 0.7421, 0.8523], ["O", 0.0903, 0.1927, 0.0075], ["O", 0.88, 0.1461, 0.8314], ["O", 0.8478, 0.548, 0.817], ["Si", 0.9418, 0.8903, 0.1457], ["Si", 0.0867, 0.4974, 0.5959], ["N", 0.4049, 0.0985, 0.7205], ["Si", 0.8352, 0.2785, 0.804], ["Si", 0.4647, 0.9725, 0.2134], ["Si", 0.5286, 0.0373, 0.9921], ["O", 0.2347, 0.0242, 0.0411], ["O", 0.0751, 0.5735, 0.9754], ["O", 0.9852, 0.7171, 0.4527], ["Si", 0.8267, 0.4965, 0.1389], ["Si", 0.9668, 0.0558, 0.5285], ["O", 0.7944, 0.5639, 0.0133], ["O", 0.9984, 0.0443, 0.6625], ["O", 0.3052, 0.6157, 0.0892], ["O", 0.5543, 0.9086, 0.7329], ["O", 0.2577, 0.2003, 0.169], ["O", 0.789, 0.2846, 0.6715], ["O", 0.5332, 0.3317, 0.2866], ["O", 0.4787, 0.5986, 0.7257], ["O", 0.6266, 0.1348, 0.942], ["Mg", 0.6214, 0.2406, 0.6622], ["Si", 0.2828, 0.5394, 0.2018], ["O", 0.2201, 0.4182, 0.1629], ["N", 0.8164, 0.9211, 0.0766], ["Si", 0.2143, 0.6722, 0.4188], ["N", 0.0729, 0.3142, 0.2802], ["Mg", 0.7801, 0.027, 0.9348], ["O", 0.5529, 0.3254, 0.0493], ["Si", 0.221, 0.3046, 0.257], ["Mg", 0.8881, 0.3306, 0.5431], ["Si", 0.0239, 0.8354, 0.3868], ["Mg", 0.1143, 0.8622, 0.8038], ["N", 0.2364, 0.1408, 0.5646], ["N", 0.1163, 0.2027, 0.7722], ["O", 0.6137, 0.9284, 0.0101], ["O", 0.4785, 0.4546, 0.4764], ["O", 0.19, 0.5885, 0.3008], ["Mg", 0.762, 0.4844, 0.3532], ["N", 0.6875, 0.4695, 0.1849], ["Si", 0.3259, 0.1335, 0.0646], ["O", 0.3064, 0.309, 0.731], ["Si", 0.6071, 0.2802, 0.9284], ["Si", 0.5273, 0.6556, 0.8477], ["Si", 0.0963, 0.0456, 0.0164]]}, "structure_after_r2scan": {"lattice_angstrom": [[11.802, 0.154, 0.095], [0.154, 11.427, 0.013], [0.095, 0.013, 11.516]], "sites_fractional": [["Mg", 0.0317, 0.5065, 0.3347], ["Si", 0.6802, 0.7566, 0.5107], ["O", 0.2721, 0.5484, 0.873], ["Mg", 0.0533, 0.3583, 0.0945], ["N", 0.834, 0.3131, 0.3764], ["N", 0.4572, 0.0918, 0.1165], ["N", 0.9615, 0.4903, 0.5219], ["Si", 0.013, 0.1005, 0.7949], ["Si", 0.3921, 0.2138, 0.8074], ["N", 0.5138, 0.2938, 0.8127], ["Si", 0.4317, 0.3977, 0.3587], ["N", 0.7312, 0.3492, 0.8915], ["Mg", 0.3437, 0.8859, 0.9891], ["N", 0.0757, 0.5442, 0.7398], ["N", 0.6029, 0.0894, 0.5791], ["N", 0.3191, 0.3074, 0.3616], ["Si", 0.8987, 0.6296, 0.5138], ["Si", 0.9566, 0.6403, 0.7607], ["N", 0.3114, 0.2162, 0.9375], ["Si", 0.5074, 0.0119, 0.6528], ["O", 0.1405, 0.3629, 0.5924], ["O", 0.9225, 0.6933, 0.6362], ["O", 0.9071, 0.1419, 0.2664], ["O", 0.771, 0.8951, 0.8237], ["Si", 0.2977, 0.0263, 0.645], ["Si", 0.6678, 0.8257, 0.768], ["O", 0.983, 0.7771, 0.0781], ["O", 0.406, 0.8629, 0.1453], ["Mg", 0.8295, 0.7127, 0.2749], ["O", 0.697, 0.8911, 0.4605], ["O", 0.0212, 0.9377, 0.4773], ["Mg", 0.6254, 0.6108, 0.0571], ["Si", 0.6201, 0.3446, 0.1754], ["O", 0.8279, 0.0511, 0.5403], ["O", 0.7003, 0.1068, 0.3686], ["Si", 0.778, 0.1963, 0.2985], ["O", 0.4014, 0.5085, 0.2668], ["N", 0.0463, 0.0029, 0.8961], ["Si", 0.0584, 0.7263, 0.9718], ["Si", 0.1366, 0.5124, 0.8691], ["O", 0.9955, 0.1807, 0.4775], ["O", 0.0411, 0.9946, 0.1334], ["O", 0.4079, 0.9941, 0.3393], ["Si", 0.2919, 0.6662, 0.9577], ["O", 0.9252, 0.369, 0.823], ["Mg", 0.8091, 0.7513, 0.9315], ["O", 0.3434, 0.6956, 0.4529], ["Si", 0.199, 0.2483, 0.6534], ["O", 0.5498, 0.7323, 0.4859], ["O", 0.7122, 0.2346, 0.1821], ["N", 0.9293, 0.8546, 0.2846], ["N", 0.7696, 0.6484, 0.4499], ["Si", 0.8384, 0.4581, 0.9103], ["Si", 0.9679, 0.2413, 0.3457], ["O", 0.4049, 0.9548, 0.5684], ["Mg", 0.4269, 0.8433, 0.4357], ["O", 0.2263, 0.9304, 0.7074], ["O", 0.5172, 0.5403, 0.9387], ["O", 0.1688, 0.5857, 0.5242], ["Mg", 0.4597, 0.6037, 0.5485], ["Mg", 0.3414, 0.1356, 0.4183], ["Si", 0.7033, 0.0305, 0.488], ["O", 0.1371, 0.3839, 0.9282], ["Si", 0.1722, 0.2478, 0.9035], ["N", 0.1927, 0.7737, 0.9498], ["Si", 0.6883, 0.8888, 0.1295], ["Mg", 0.4235, 0.456, 0.8171], ["O", 0.8999, 0.4057, 0.0411], ["O", 0.6007, 0.9386, 0.2308], ["O", 0.1604, 0.7975, 0.3825], ["O", 0.7035, 0.7463, 0.1448], ["N", 0.6365, 0.723, 0.8685], ["O", 0.4345, 0.0062, 0.914], ["O", 0.7061, 0.7602, 0.6475], ["N", 0.8976, 0.5486, 0.2386], ["O", 0.4047, 0.73, 0.9076], ["N", 0.9822, 0.7504, 0.8503], ["O", 0.0922, 0.1953, 0.0128], ["O", 0.8774, 0.1485, 0.8317], ["O", 0.8503, 0.5663, 0.8115], ["Si", 0.9395, 0.9006, 0.1492], ["Si", 0.0878, 0.4954, 0.5965], ["N", 0.4055, 0.0988, 0.7185], ["Si", 0.8254, 0.2797, 0.7977], ["Si", 0.4635, 0.9682, 0.211], ["Si", 0.5338, 0.0429, 0.9938], ["O", 0.2381, 0.0224, 0.0373], ["O", 0.0726, 0.5798, 0.9787], ["O", 0.9887, 0.6949, 0.4271], ["Si", 0.8248, 0.4985, 0.1301], ["Si", 0.9628, 0.0507, 0.5356], ["O", 0.7903, 0.5719, 0.0061], ["O", 0.0009, 0.0451, 0.6683], ["O", 0.3046, 0.6166, 0.0898], ["O", 0.5592, 0.9077, 0.7301], ["O", 0.2524, 0.1921, 0.1746], ["O", 0.7764, 0.2816, 0.6665], ["O", 0.5396, 0.332, 0.2899], ["O", 0.4746, 0.5958, 0.7254], ["O", 0.63, 0.1393, 0.9418], ["Mg", 0.6108, 0.2469, 0.6557], ["Si", 0.2851, 0.5367, 0.2018], ["O", 0.2232, 0.4165, 0.1622], ["N", 0.8159, 0.9425, 0.0888], ["Si", 0.2166, 0.6714, 0.4203], ["N", 0.0745, 0.318, 0.2845], ["Mg", 0.7827, 0.0223, 0.9323], ["O", 0.5537, 0.3273, 0.0528], ["Si", 0.2208, 0.3033, 0.2595], ["Mg", 0.8825, 0.3313, 0.5448], ["Si", 0.023, 0.8293, 0.3858], ["Mg", 0.1143, 0.8668, 0.8025], ["N", 0.238, 0.1369, 0.5655], ["N", 0.1172, 0.204, 0.7755], ["O", 0.6191, 0.9322, 0.0127], ["O", 0.4746, 0.4464, 0.4808], ["O", 0.1931, 0.5883, 0.3017], ["Mg", 0.7641, 0.4848, 0.3476], ["N", 0.689, 0.4722, 0.1796], ["Si", 0.325, 0.1326, 0.0664], ["O", 0.3042, 0.3085, 0.7333], ["Si", 0.6057, 0.2865, 0.9277], ["Si", 0.5181, 0.6521, 0.849], ["Si", 0.1002, 0.0462, 0.0202]]}, "run_times": ["r²SCAN and HSE06 on the channel in our DFT code, 2 runs (3 to 12 atoms): 8 to 30 s each on 16 vCPUs (AMD EPYC, Intel Xeon).", "melt, quench and vibrations of the glass with PET-MAD, 6 runs (124 atoms): 2,067 to 3,829 s each on 4 vCPUs (AMD EPYC).", "r²SCAN relaxation of the glass in our DFT code, 6 runs (124 atoms): 126 to 551 s each on 16 vCPUs (AMD EPYC, Intel Xeon).", "levels of the glass in our DFT code, once with HSE06 and twice with dielectric-dependent PBE0, 6 runs (124 atoms): 183 to 362 s each on 16 vCPUs (AMD EPYC, Intel Xeon).", "melt and quench of the film with PET-MAD, 16 runs (150 atoms): 918 to 3,457 s each on 4 vCPUs (AMD EPYC, Intel Xeon).", "relaxation of the sheet on the film with PET-MAD and D3, 16 runs (186 atoms): 494 to 1,458 s each on 4 vCPUs (AMD EPYC).", "r²SCAN+rVV10 relaxation of the stack in our DFT code, 16 runs (186 atoms): 57 to 361 s each on 16 vCPUs (AMD EPYC, Intel Xeon)."]}